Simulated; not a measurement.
{"formula": "La2GdO3", "space_group": "P-3m1", "property": "magnetic moments under pressure", "method": {"name": "r²SCAN, from cells of slightly less and more volume with the shape and atoms relaxed, at 0 K", "program": "dft", "known_error": "In our tests of r²SCAN on three strongly magnetic metals, the net moment's fall with pressure was within 12% of the measured one in two of them, but three times too small in YFe₂, and in 29 crystals whose d ln m/d ln V was 1 or more, another meta-GGA found no magnetic order in half, and typically differed by a factor of two in the rest."}, "notes": ["The remaining notes are on the crystal's structure and ground state.", "Without a U, r²SCAN can turn an insulating oxide or halide with moments into a metal.", "r²SCAN can choose the wrong magnetic order in a metal."], "caution": "The crystal's structure or ground state is in some doubt; see the notes after the results.", "values": {"log_moment_slope_with_log_volume": 0.02, "hydrostatic_bulk_modulus_GPa": 135}, "structure": {"cell": {"a": 3.553, "c": 8.895}, "sites": [["La", "2d", "1/3", "2/3", 0.3307], ["Gd", "1a", 0, 0, 0], ["O", "1b", 0, 0, 0.5], ["O", "2d", "1/3", "2/3", 0.861]], "relaxed_in": "r²SCAN", "starting_structure": "a calculated one from the Open Quantum Materials Database"}, "ground_state": {"method": "r²SCAN", "program": "dft", "energy_above_hull_meV_per_atom": 41, "magnetic_order": "antiferromagnetic"}, "notes_on_the_results": {"notes": ["With 2% less and more volume (steps of 0.02 in ln V), and the shape and atoms relaxed, in the same magnetic order, the pressure changes by +2.83 and −2.57 GPa, which is a bulk modulus of 135 GPa. Each 1% of volume changes a by 0.32% and c by 0.35%.", "The integral of the spin density's size, which is 1.20 μB per atom, changes by −0.04% when squeezed and by +0.03% when stretched, so d ln m/d ln V is 0.02.", "The remaining notes are on the crystal's structure and ground state.", "A non-collinear magnetic order, of which none was calculated, is likely to be lower."]}, "run_times": {"this_property": ["r²SCAN relaxation in a fixed cell, 7 runs (12 atoms, 432 k-points, spin-polarised): from 36 s to 1.7 min (both of those: 3 steps) on 16 vCPUs (AMD EPYC), summing to 7.3 min."]}}